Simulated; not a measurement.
{"formula": "ZnAl2O4", "space_group": "Fd-3m", "property": "point defect", "of": {"defect": "interstitial H"}, "method": {"name": "r²SCAN supercell at one k-point, searched from several starting structures in PBEsol, corrected for its size, and set against HSE06's band edges, with the energies of the states that are stable or nearly so from a larger supercell of 182 atoms", "program": "VASP 6.6.1, with our DFT code for the band edges and the permittivity, and pydefect 0.10.1 for the correction", "known_error": "Hydrogen's levels were 0.07 eV from measured ones on average in eight semiconductors, though in wide gaps it came out deep where a shallow state is also seen; formation energies were 0.5 eV off for Schottky and Frenkel pairs, nearly all in halides, and a like calculation of neutral oxygen vacancies was 0.8 eV off; those tests had no larger supercell."}, "notes": ["Charges from +1 to −1 were calculated, in a supercell of 84 atoms whose images lie 9.9 Å apart. There, at one mean-value k-point, away from Γ, VASP relaxed twelve defect structures with PBEsol, and then, with r²SCAN, the best at each charge that the defect held. A relaxation stops, often at its first step in the second functional, once it is predicted to gain under 4 meV more in the first or 8 meV in the second, and that gain is counted. One that runs out of steps may have up to 50 meV left. The size correction (after Kumagai and Oba) uses a static permittivity of 8.6.", "Only its likeliest places were calculated, so a lower one may have been missed. Only the nearest neighbours are listed, so longer bonds may be left out. HSE06 often makes so wide a gap too narrow, by a few tenths of an eV or, in the widest, by over 2 eV, so levels may lie further from one edge or both than is given, and one just inside the true gap may be missed. The edges' error also passes into the formation energies of charged states, and of those with a shallow or localised carrier.", "The remaining notes are on the crystal's structure and ground state.", "The gap in r²SCAN is typically 20 to 30% too narrow, by our tests."], "structure": {"origin_choice": 2, "cell": {"a": 8.079}, "sites": [["Zn", "8a", 0.125, 0.125, 0.125], ["Al", "16d", 0.5, 0.5, 0.5], ["O", "32e", 0.2641, 0.2641, 0.2641]], "relaxed_in": "r²SCAN", "starting_structure": "a measured one from the Crystallography Open Database"}, "values": {"host_band_gap_eV": 5.99, "stable_charges": [1, -1], "transition_levels": [{"charges": "+1/-1", "above_valence_band_eV": 4.5, "below_conduction_band_eV": 1.49}], "formation_energy_with_fermi_level_at_valence_band_top_eV": {"+1": -1.0, "0": 3.72, "-1": 8.0}, "formation_energy_with_fermi_level_in_mid_gap_eV": 2.0, "growth_for_these_energies": {"favours_the_defect": "most", "chemical_potentials_from_elements_at_0_K_eV": {"H": -0.71}, "in_equilibrium_with": ["H₂ gas at 1000 K and 1 bar"]}, "capture_of_a_carrier": {"charge_before": -1, "captures": "hole", "zero_phonon_line_eV": 4.28, "relaxation_energy_eV": 1.04, "mean_phonon_energy_meV": 78, "huang_rhys_factor": 13.3, "classical_barrier_to_nonradiative_capture_eV": 2.54, "emission_peak_if_radiative_eV": 3.24, "emission_width_at_300_K_eV": 0.7}}, "ground_state": {"method": "r²SCAN", "program": "our DFT code", "energy_above_hull_meV_per_atom": 0, "magnetic_order": "none"}, "notes_on_the_results": {"notes": ["Aligned by the mean electrostatic potential, HSE06's valence-band top lies 0.95 eV below r²SCAN's, and its conduction-band bottom 0.25 eV above r²SCAN's, whose gap is 4.79 eV with the supercell's settings. Unless it is said below, a deep level stays put while those edges move, so its depth changes by that edge's shift.", "With r²SCAN, VASP also relaxed the states that are stable or nearly so in a larger supercell, of 182 atoms whose images lie 12.8 Å apart, and corrected them likewise. That changed their energies by +0.01 eV at +1, 0.00 eV at 0 and −0.01 eV at −1. The results include those changes, while the structures, the relaxation that follows a capture and any other state's energy are the first cell's. Counting from the valence-band top, the first cell alone gave (+1/−1) at 4.50 eV.", "The level (+1/−1) takes more than one electron at once (negative U), and there the charge 0 lies 0.22 eV higher.", "At a charge of +1, it has 1 O at 0.98 Å. At a charge of −1, it has 2 Zn at 1.64 Å.", "At a charge of −1 the defect can capture a hole from the valence-band top, which frees 4.28 eV. The atoms then move, by 1.7 amu^½ Å in mass-weighted distance, and give 1.04 eV to phonons, so the emission peaks at 3.24 eV. Of that relaxation, 0.41 eV is the correction for the cell's size, mostly for the ions' polarisation beyond it. The motion and its forces are only those within the cell. By the forces that set off that motion, the phonons' mean energy is 78 meV, and so the Huang–Rhys factor is 13. That makes the band 0.67 eV wide at half its height in the cold, and 0.70 eV at 300 K. The two states' parabolas cross 2.5 eV up, which is the classical barrier to capture without light. Any error in HSE06's gap passes into these energies. This capture is at the level (0/−1), 4.28 eV above the valence-band top and 1.71 eV below the conduction-band bottom. That isn't among the levels above, since the state at a charge of 0 misses being stable by 0.22 eV where it comes nearest. In that state, with one unpaired electron and 40% of the atoms' spin on one H, it has 2 Zn at 1.75 Å. Stiff modes rule the phonons' mean energy, so the Huang–Rhys factor is a lower bound. In our tests in GaN, this method's emission peaks were 0.15 to 0.9 eV too low.", "H₂ is taken as no richer than at 1000 K and 1 bar, and all else is at 0 K. Steam and hydrogen's other gaseous compounds are counted only as solids at 0 K, so in a crystal that hydrogen reduces easily the true formation energy is higher. With the Fermi level less than 1.00 eV above the valence-band top its energy is below zero, so it would form until it had pushed the Fermi level back."]}, "run_times": {"this_property": ["Our DFT code, r²SCAN single point (14 atoms, 4×4×4 k-mesh): 7 s on 4 vCPUs (Intel Xeon Platinum 8488C).", "Our DFT code, HSE06 single point (14 atoms, 4×4×4 k-mesh): 12 s on 16 vCPUs (AMD EPYC).", "Our DFT code, r²SCAN single point with band energies (14 atoms, 5×5×5 k-mesh, bands at 4 k-points): 7 s on 4 vCPUs (AMD EPYC).", "Our DFT code, r²SCAN DFPT Γ-point phonons, permittivity and Born charges with their ground state (14 atoms, 4×4×4 k-mesh, further k-points of its own for the field's response): 27 s on 4 vCPUs (Intel Xeon 6975P-C).", "pydefect, finite-size charge corrections, 15 runs: 2 to 3 s each on 4 vCPUs, summing to 32 s.", "Its runs, timed or not, include those on the perfect crystal, and any on an element, but not those behind its hull of competing phases."]}}